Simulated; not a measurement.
{"series": "The ions of MoO2Brₙ, in the gas", "what_changes": "the number of Br ligands, n", "about": "These values are gathered from the members' own records, and the series may have further members that aren't given here. A pair of members is compared in the methods that have both. The methods disagree on it if two put it in opposite orders, each by more than any stated margin, and it's otherwise too close to tell if one is within that margin. Signs are counted likewise. A percentage is null where the mean size is within the margin. Agreement between methods doesn't show that they're right.", "quantities": [{"quantity": "the vertical ionisation energy, in eV", "methods_and_checks": ["Single points in PySCF, in a triple-zeta basis with diffuse functions (quadruple zeta for CCSD(T)), on ωB97X-D3(BJ) structures, with a shared spin–orbit shift and, unless the value is vertical, zero-point energy. A member may never have been made. The check that follows covers only the members that are marked as within it. On 24 measured vertical ionisation energies of transition metals' compounds (d⁰ and d¹⁰ halides and oxides, metallocenes and two carbonyls), ωB97M-V is off by a mean of 0.22 eV (2.3%), which passes the limit of 5% that was set beforehand, as do its trends."], "members": [{"member": "MoO2", "note": "In the reference determinant of B2GP-PLYP-D3(BJ), MoO2⁺ at the neutral's structure is a mixture of spins (⟨S²⟩ is 1.34, against 0.75 for a pure doublet), which makes B2GP-PLYP-D3(BJ) less sure.", "ωB97M-V": 8.78, "PBE0-D3(BJ)": 8.85, "r²SCAN-D4": 8.77, "B2GP-PLYP-D3(BJ)": 9.39, "CCSD(T)": 8.55}, {"member": "MoO2Br", "ωB97M-V": 9.6, "PBE0-D3(BJ)": 9.52, "r²SCAN-D4": 9.35, "B2GP-PLYP-D3(BJ)": 9.1, "CCSD(T)": 9.35}, {"member": "MoO2Br2", "ωB97M-V": 11.24, "PBE0-D3(BJ)": 11.01, "r²SCAN-D4": 10.9, "B2GP-PLYP-D3(BJ)": 11.09, "CCSD(T)": 11.17}], "agreement": {"margin": 0.05, "all methods": {"on_each_member's_sign": {"agree": 3, "disagree": 0}, "on_each_pair's_order": {"agree": 2, "disagree": 1}}, "PBE0-D3(BJ) against ωB97M-V": {"on_each_member's_sign": {"agree": 3, "disagree": 0}, "on_each_pair's_order": {"agree": 3, "disagree": 0}, "mean_difference": -0.08, "mean_absolute_difference_as_percent_of_the_mean_size": 1.3, "mean_absolute_difference_in_changes_between_members_as_percent_of_their_mean_size": 12.2}, "r²SCAN-D4 against ωB97M-V": {"on_each_member's_sign": {"agree": 3, "disagree": 0}, "on_each_pair's_order": {"agree": 3, "disagree": 0}, "mean_difference": -0.2, "mean_absolute_difference_as_percent_of_the_mean_size": 2.0, "mean_absolute_difference_in_changes_between_members_as_percent_of_their_mean_size": 13.4}, "B2GP-PLYP-D3(BJ) against ωB97M-V": {"on_each_member's_sign": {"agree": 3, "disagree": 0}, "on_each_pair's_order": {"agree": 2, "disagree": 1}, "mean_difference": -0.0133, "mean_absolute_difference_as_percent_of_the_mean_size": 4.3, "mean_absolute_difference_in_changes_between_members_as_percent_of_their_mean_size": 45.1}, "CCSD(T) against ωB97M-V": {"on_each_member's_sign": {"agree": 3, "disagree": 0}, "on_each_pair's_order": {"agree": 3, "disagree": 0}, "mean_difference": -0.183, "mean_absolute_difference_as_percent_of_the_mean_size": 1.9, "mean_absolute_difference_in_changes_between_members_as_percent_of_their_mean_size": 7.3}}}, {"quantity": "the adiabatic ionisation energy, in eV", "methods_and_checks": ["Single points in PySCF, in a triple-zeta basis with diffuse functions (quadruple zeta for CCSD(T)), on ωB97X-D3(BJ) structures, with a shared spin–orbit shift and, unless the value is vertical, zero-point energy. A member may never have been made. Each ion has the lowest form that any start reached. Other isomers weren't searched for, and may lie lower. The check that follows covers only the members that are marked as within it. On 23 measured adiabatic ionisation energies of transition metals' compounds (small oxides, carbonyls, Cp compounds and three monofluorides), ωB97M-V is off by a mean of 0.22 eV (2.9%), which passes the limit of 5% that was set beforehand, as do its trends."], "members": [{"member": "MoO2", "note": "It's within the check. In the reference determinant of B2GP-PLYP-D3(BJ), MoO2⁺ is a mixture of spins (⟨S²⟩ is 0.91, against 0.75 for a pure doublet), which makes B2GP-PLYP-D3(BJ) less sure.", "ωB97M-V": 8.63, "PBE0-D3(BJ)": 8.69, "r²SCAN-D4": 8.65, "B2GP-PLYP-D3(BJ)": 8.6, "CCSD(T)": 8.46}, {"member": "MoO2Br", "ωB97M-V": 9.31, "PBE0-D3(BJ)": 9.2, "r²SCAN-D4": 9.08, "B2GP-PLYP-D3(BJ)": 8.91, "CCSD(T)": 9.15}, {"member": "MoO2Br2", "ωB97M-V": 10.97, "PBE0-D3(BJ)": 10.89, "r²SCAN-D4": 10.9, "B2GP-PLYP-D3(BJ)": 10.94, "CCSD(T)": 11.03}], "agreement": {"margin": 0.05, "all methods": {"on_each_member's_sign": {"agree": 3, "disagree": 0}, "on_each_pair's_order": {"agree": 3, "disagree": 0}}, "PBE0-D3(BJ) against ωB97M-V": {"on_each_member's_sign": {"agree": 3, "disagree": 0}, "on_each_pair's_order": {"agree": 3, "disagree": 0}, "mean_difference": -0.0433, "mean_absolute_difference_as_percent_of_the_mean_size": 0.9, "mean_absolute_difference_in_changes_between_members_as_percent_of_their_mean_size": 7.3}, "r²SCAN-D4 against ωB97M-V": {"on_each_member's_sign": {"agree": 3, "disagree": 0}, "on_each_pair's_order": {"agree": 3, "disagree": 0}, "mean_difference": -0.0933, "mean_absolute_difference_as_percent_of_the_mean_size": 1.1, "mean_absolute_difference_in_changes_between_members_as_percent_of_their_mean_size": 10.7}, "B2GP-PLYP-D3(BJ) against ωB97M-V": {"on_each_member's_sign": {"agree": 3, "disagree": 0}, "on_each_pair's_order": {"agree": 3, "disagree": 0}, "mean_difference": -0.153, "mean_absolute_difference_as_percent_of_the_mean_size": 1.6, "mean_absolute_difference_in_changes_between_members_as_percent_of_their_mean_size": 15.8}, "CCSD(T) against ωB97M-V": {"on_each_member's_sign": {"agree": 3, "disagree": 0}, "on_each_pair's_order": {"agree": 3, "disagree": 0}, "mean_difference": -0.09, "mean_absolute_difference_as_percent_of_the_mean_size": 1.3, "mean_absolute_difference_in_changes_between_members_as_percent_of_their_mean_size": 9.8}}}, {"quantity": "the adiabatic electron affinity, in eV", "methods_and_checks": ["Single points in PySCF, in a triple-zeta basis with diffuse functions (quadruple zeta for CCSD(T)), on ωB97X-D3(BJ) structures, with a shared spin–orbit shift and, unless the value is vertical, zero-point energy. A member may never have been made. Each ion has the lowest form that any start reached. Other isomers weren't searched for, and may lie lower. The check that follows covers only the members that are marked as within it. On 36 measured adiabatic electron affinities of transition metals' compounds (mostly oxides and carbonyls, with only two halides), ωB97M-V is off by a mean of 0.20 eV (9.8%), which passes the limit of 12% that was set beforehand, as do its trends."], "members": [{"member": "MoO2", "note": "It's within the check.", "ωB97M-V": 2.09, "PBE0-D3(BJ)": 2.06, "r²SCAN-D4": 1.97, "B2GP-PLYP-D3(BJ)": 1.87, "CCSD(T)": 2.07}, {"member": "MoO2Br", "note": "The singlet of MoO2Br⁻ lies too close to its triplet to be sure of its spin.", "ωB97M-V": 2.66, "PBE0-D3(BJ)": 2.55, "r²SCAN-D4": 2.4, "B2GP-PLYP-D3(BJ)": 2.35, "CCSD(T)": 2.49}, {"member": "MoO2Br2", "ωB97M-V": 2.9, "PBE0-D3(BJ)": 2.69, "r²SCAN-D4": 2.5, "B2GP-PLYP-D3(BJ)": 2.45, "CCSD(T)": 2.68}], "agreement": {"margin": 0.05, "all methods": {"on_each_member's_sign": {"agree": 3, "disagree": 0}, "on_each_pair's_order": {"agree": 3, "disagree": 0}}, "PBE0-D3(BJ) against ωB97M-V": {"on_each_member's_sign": {"agree": 3, "disagree": 0}, "on_each_pair's_order": {"agree": 3, "disagree": 0}, "mean_difference": -0.117, "mean_absolute_difference_as_percent_of_the_mean_size": 4.6, "mean_absolute_difference_in_changes_between_members_as_percent_of_their_mean_size": 22.2}, "r²SCAN-D4 against ωB97M-V": {"on_each_member's_sign": {"agree": 3, "disagree": 0}, "on_each_pair's_order": {"agree": 3, "disagree": 0}, "mean_difference": -0.26, "mean_absolute_difference_as_percent_of_the_mean_size": 10.2, "mean_absolute_difference_in_changes_between_members_as_percent_of_their_mean_size": 34.6}, "B2GP-PLYP-D3(BJ) against ωB97M-V": {"on_each_member's_sign": {"agree": 3, "disagree": 0}, "on_each_pair's_order": {"agree": 3, "disagree": 0}, "mean_difference": -0.327, "mean_absolute_difference_as_percent_of_the_mean_size": 12.8, "mean_absolute_difference_in_changes_between_members_as_percent_of_their_mean_size": 28.4}, "CCSD(T) against ωB97M-V": {"on_each_member's_sign": {"agree": 3, "disagree": 0}, "on_each_pair's_order": {"agree": 3, "disagree": 0}, "mean_difference": -0.137, "mean_absolute_difference_as_percent_of_the_mean_size": 5.4, "mean_absolute_difference_in_changes_between_members_as_percent_of_their_mean_size": 24.7}}}, {"quantity": "the peak of the total cross section for ionisation by electrons, in Å²", "methods_and_checks": ["The binary-encounter-Bethe (BEB) model, on PySCF's Hartree–Fock orbitals with its threshold moved to DFT's ionisation energy, or on G₀W₀'s levels from ωB97X-D3(BJ). Both have core potentials beyond Ne. On 1 measured peak cross section of a transition metal's compound, BEB on Hartree–Fock's levels is off by 0.30 Å² (2.0%), but that is too few to judge."], "members": [{"member": "MoO2", "BEB on Hartree–Fock's levels": 7.2, "BEB on G₀W₀'s levels": 8.56}, {"member": "MoO2Br", "BEB on Hartree–Fock's levels": 9.85, "BEB on G₀W₀'s levels": 11.4}, {"member": "MoO2Br2", "BEB on Hartree–Fock's levels": 12.8, "BEB on G₀W₀'s levels": 14.9}], "agreement": {"BEB on G₀W₀'s levels against BEB on Hartree–Fock's levels": {"on_each_member's_sign": {"agree": 3, "disagree": 0}, "on_each_pair's_order": {"agree": 3, "disagree": 0}, "mean_difference": 1.67, "mean_absolute_difference_as_percent_of_the_mean_size": 16.8, "mean_absolute_difference_in_changes_between_members_as_percent_of_their_mean_size": 13.2}}}, {"quantity": "the mean static electronic polarisability, in Å³", "methods_and_checks": ["ωB97M-V without its VV10 term, in PySCF, with all electrons in x2c-TZVPPall and diffuse functions. The polarisability is the electronic part alone, from the dipole in small static fields. The check that follows covers only the members that are marked as within it. On 16 measured polarisabilities (of hydrides, halides, three metallocenes and OsO4), ωB97M-V is off by a mean of 0.31 Å³ (3.6%), which passes the limit of 6% that was set beforehand, as do its trends."], "members": [{"member": "MoO2", "ωB97M-V": 7.73}, {"member": "MoO2Br", "ωB97M-V": 9.72}, {"member": "MoO2Br2", "ωB97M-V": 12.9}]}]}